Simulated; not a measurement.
{"series": "Permittivity and gap: rutile TiO₂ with 1 Hf for Ti in 8 formula units, as a (110) film under biaxial strain", "what_changes": "the strain", "about": "These values are gathered from the members' own records, and the series may have further members that aren't given here. A pair of members is compared in the methods that have both. The methods disagree on it if two put it in opposite orders, each by more than any stated margin, and it's otherwise too close to tell if one is within that margin. Signs are counted likewise. A percentage is null where the mean size is within the margin. Agreement between methods doesn't show that they're right.", "quantities": [{"quantity": "1000 over the static permittivity normal to the film", "methods_and_checks": ["DFT in VASP at 0 K, in small ordered cells, from structures that the learned potential PET-MAD proposed. Each functional has its own relaxations. A ferroelectric cell's permittivity is that of one frozen domain. So a dopant or strain that makes it more polar can lower it here, and yet raise it at room temperature, by bringing the Curie point nearer. No such permittivity has a check against measurements. Of the checks against measurements that bear on such cells, r²SCAN+rVV10 passed 1 and missed 4, as the members' records say. It missed the check of changes with doping and alloying. A doped cell is one arrangement in one shape of cell, either of which can decide the sign of a change. Undoped rutile TiO₂ is much too soft here. Its permittivity in r²SCAN+rVV10 is about 270 along a and 440 along c, against a measured 90 and 167 at room temperature, and 115 and 251 at 4 K (Samara and Peercy). So it probably turns polar too readily with strain or dopants. In PBEsol even the stress-free crystal distorts, by its vibration at (½, ½, ¼), which the real one doesn't."], "agreement": {"margin": 0.3, "all methods": {"on_each_pair's_order": {"agree": 2, "disagree": 1}}}}, {"quantity": "1000 over the mean static permittivity"}, {"quantity": "the permittivity between fields of ±1 MV/cm normal to the film", "methods_and_checks": ["DFT in VASP at 0 K, in small ordered cells, from structures that the learned potential PET-MAD proposed. Each functional has its own relaxations. Of the checks against measurements that bear on such cells, r²SCAN+rVV10 passed none and missed 1, as the members' records say. A doped cell is one arrangement in one shape of cell, either of which can decide the sign of a change."], "agreement": {"margin": 6.5, "all methods": {"on_each_pair's_order": {"agree": 3, "disagree": 0}}}}, {"quantity": "the gap, in eV", "methods_and_checks": ["DFT in VASP at 0 K, in small ordered cells, from structures that the learned potential PET-MAD proposed. Each functional has its own relaxations, but for the hybrids and any G₀W₀, which are on the r²SCAN+rVV10 structures. Of the checks against measurements that bear on such cells, HSE06 passed 1 and missed none, as the members' records say. A doped cell is one arrangement in one shape of cell, either of which can decide the sign of a change."], "agreement": {"margin": 0.02, "all methods": {"on_each_pair's_order": {"agree": 2, "disagree": 0, "too_close_to_tell": 1}}}}]}